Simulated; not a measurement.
{"formula": "Na2TlAlO4", "space_group": "I-4", "property": "band gap", "method": {"name": "HSE06, without phonons or spin–orbit coupling, but for the values that name the coupling", "program": "dft", "known_error": "In our tests on 150 semiconductors to which it gave 1 to 4 eV, HSE06 missed the measured gap by 0.3 eV on average, and was up to about 1 eV too narrow in ionic ones."}, "notes": ["The change that spin–orbit coupling makes to the gap is from HSE06 made self-consistent with it.", "Coordinates of k are in the reciprocal axes of the conventional cell."], "values": {"band_gap_eV": 3.05, "gap_type": "indirect", "valence_top_at": "zone-boundary point k = (0.5, 0.5, 0)", "conduction_bottom_at": "Γ", "least_direct_gap_eV": 3.4, "least_direct_gap_at": "Γ", "band_gap_with_spin_orbit_eV": 3.06, "least_direct_gap_with_spin_orbit_eV": 3.39}, "structure": {"cell": {"a": 5.2, "c": 8.458}, "sites": [["Na", "2a", 0, 0, 0], ["Na", "2c", 0, 0.5, 0.25], ["Tl", "2b", 0, 0, 0.5], ["Al", "2d", 0, 0.5, 0.75], ["O", "8g", 0.1949, 0.285, 0.6397]], "relaxed_in": "r²SCAN", "starting_structure": "a calculated one from the Alexandria database"}, "ground_state": {"method": "r²SCAN", "program": "dft", "energy_above_hull_meV_per_atom": 89, "band_gap_eV": 2.01, "band_gap_with_spin_orbit_eV": 2.01, "magnetic_order": "none"}, "run_times": {"this_property": ["HSE06 single point with band energies (8 atoms, 75 k-points, bands at 4 k-points): 14 s on 16 vCPUs (Intel Xeon).", "HSE06 single point (8 atoms, 32 k-points): 6 s on 16 vCPUs (Intel Xeon).", "HSE06+SOC single point (8 atoms, 32 k-points): 15 s on 16 vCPUs (Intel Xeon).", "Together these used 9.3 vCPU-minutes."]}}